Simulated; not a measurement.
{"formula": "CoBO3", "space_group": "P-1", "property": "band gap", "method": {"name": "HSE06, without phonons or spin–orbit coupling", "program": "dft", "known_error": "In our tests on 44 magnetic insulators of 3d metals, HSE06 missed the measured gap, mostly an edge of absorption, by 0.7 eV on average, and was usually too wide."}, "notes": ["Whether the gap is direct is judged in the zone of the magnetic cell, which is twice as large as the crystal's primitive cell and folds its bands.", "Excitations within a partly filled d shell can absorb light far below this gap.", "The remaining notes are on the crystal's structure and ground state.", "r²SCAN+U can choose the wrong magnetic order, or give one to a crystal that really has none."], "caution": "The crystal's structure or ground state is in some doubt; see the notes after the results.", "structure": {"cell": {"a": 4.795, "b": 5.232, "c": 5.464, "alpha": 88.87, "beta": 73.07, "gamma": 65.32}, "sites": [["Co", "2i", 0.0596, 0.3487, 0.239], ["B", "2i", 0.3796, 0.7094, 0.2422], ["O", "2i", 0.1914, 0.9798, 0.2137], ["O", "2i", 0.237, 0.5515, 0.3861], ["O", "2i", 0.2937, 0.4076, 0.8804]], "relaxed_in": "r²SCAN+U (U = 2.3 eV on Co)", "starting_structure": "a calculated one from the Alexandria database"}, "values": {"band_gap_eV": 3.33, "gap_type": "indirect", "least_direct_gap_eV": 3.37, "sizes_of_the_largest_moments_within_atomic_spheres_μB": {"Co": 2.92, "O": 0.2}}, "ground_state": {"method": "r²SCAN+U", "program": "dft", "energy_above_hull_meV_per_atom": 114, "band_gap_eV": 2.0, "magnetic_order": "antiferromagnetic", "kind_of_order_is_decided_in_this_method": false}, "notes_on_the_results": {"notes": ["The remaining notes are on the crystal's structure and ground state.", "Another structure of this formula, one built by analogy with a form of FeBO₃, in space group R-3c, lies 64 meV per atom below the crystal."]}, "run_times": {"this_property": ["HSE06 single point with band energies (20 atoms, 30 k-points, bands at 8 k-points, spin-polarised): 44 s on 16 vCPUs (AMD EPYC)."]}}